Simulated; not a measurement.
{"formula": "V2S3", "space_group": "P2_1/c", "property": "magnetic moments under pressure", "method": {"name": "r²SCAN, from cells of slightly less and more volume with the shape and atoms relaxed, at 0 K", "program": "dft", "known_error": "In our tests of r²SCAN on three strongly magnetic metals, the net moment's fall with pressure was within 12% of the measured one in two of them, but three times too small in YFe₂, and in 29 crystals whose d ln m/d ln V was 1 or more, another meta-GGA found no magnetic order in half, and typically differed by a factor of two in the rest."}, "notes": ["r²SCAN can give V, Cr or Mn moments that are too large, or that the real metal lacks, and may then make it far too soft. In one test, on ten metals in which a third or more of the atoms were of those elements and had at least 1 μB, three bulk moduli were 24 to 43% below the measured ones, and the rest within 18%.", "The remaining notes are on the crystal's structure and ground state.", "Without a U, r²SCAN can turn an insulating sulfide or selenide with moments into a metal, as r²SCAN did GaV₄S₈ in our tests, though most such metals had no gap in HSE06 either.", "r²SCAN can give a metal moments that are too large, or that the real one lacks, and can choose the wrong order.", "r²SCAN's large moments on V made several metals' volumes over 5% too large in our tests."], "caution": "The crystal's structure or ground state is in some doubt; see the notes after the results.", "values": {"log_moment_slope_with_log_volume": 0.92, "hydrostatic_bulk_modulus_GPa": 69.3}, "structure": {"cell": {"a": 5.995, "b": 10.081, "c": 11.4, "beta": 90.04}, "sites": [["V", "4e", 0.2316, 0.0828, 0.4886], ["V", "4e", 0.2362, 0.7466, 0.4986], ["V", "4e", 0.2426, 0.0761, 0.008], ["V", "4e", 0.261, 0.0838, 0.7468], ["S", "4e", 0.0755, 0.586, 0.8722], ["S", "4e", 0.0861, 0.2441, 0.8743], ["S", "4e", 0.0872, 0.5817, 0.3725], ["S", "4e", 0.4121, 0.5797, 0.1151], ["S", "4e", 0.4168, 0.247, 0.6156], ["S", "4e", 0.4214, 0.5863, 0.6225]], "relaxed_in": "r²SCAN", "starting_structure": "a guess, made by putting other elements into another crystal's structure, and relaxing or resizing it with learned potentials"}, "ground_state": {"method": "r²SCAN", "program": "dft", "energy_above_hull_meV_per_atom": 18, "magnetic_order": "antiferromagnetic", "kind_of_order_is_decided_in_this_method": false}, "notes_on_the_results": {"notes": ["With 2% less and more volume (steps of 0.02 in ln V), and the shape and atoms relaxed, in the same magnetic order, the pressure changes by +1.43 and −1.34 GPa, which is a bulk modulus of 69.3 GPa. Each 1% of volume changes a by 0.39%, b by 0.33% and c by 0.28%, and the angles too.", "The integral of the spin density's size, which is 0.83 μB per atom, changes by −1.94% when squeezed and by +1.73% when stretched, so d ln m/d ln V is 0.92.", "The remaining notes are on the crystal's structure and ground state.", "The crystal's relaxation began in space group P-31c with 20 atoms in the primitive cell, and didn't keep that symmetry.", "The magnetic order is undecided, since the states that were compared may fill their orbitals differently.", "Against the structure on which the magnetic orders were first compared, the lowest one's relaxation strains the crystal by up to 3.4% and shifts atoms by up to 0.17 Å."]}, "run_times": {"this_property": ["r²SCAN relaxation in a fixed cell, 7 runs (80 atoms, 72 k-points, spin-polarised): from 10 min (3 steps) to 21 min (8 steps) on 16 vCPUs (Intel Xeon), summing to 1.7 h."]}}